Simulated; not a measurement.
{"formula": "Sr2Cu3InGa4", "space_group": "P-4m2", "property": "orbital make-up of the electronic states", "method": {"name": "r²SCAN, with Löwdin's projections of the states", "program": "our DFT code", "known_error": "In our tests on 61 crystals, our DFT code and VASP agreed within 0.05 eV on a centre and 1 point on a share nine times in ten, but another choice of orbitals often changes a share by 10 to 60% of itself, and typically moves a centre by 0.1 eV, or by 0.3 for an early metal's d and 0.7 for a metal's p."}, "notes": ["Our DFT code projects the states on free atoms' orbitals, made orthogonal by Löwdin's method, and our own script averages over energy, so counts and shares are approximate.", "A shell's centre is the mean energy of the middle 80% of its filled states, over all its element's atoms, and its marks are the means around their 10% and 90% points. Its count includes its share of the bonds, so a formally empty shell has one too.", "Energies are from the Fermi level, and states are counted down to −12 eV, or −17 for In 5s, In 5p, Ga 4s and Ga 4p. A shell may have gaps between its marks, so its centre is a mean and needn't be a level. Weight in a distant band can pull a mark far out, and the centre too.", "Densities of states are of both spins, and are converged to about 5%, except beside narrow peaks and in dips. Those at the Fermi level are averaged over about 0.1 eV, so beside a steep edge they take in its tail.", "The rest of the states lies in shells that aren't named, such as most elements' outer s, or in no orbital, as between the atoms. Most metals' empty p shells aren't projected on, so their neighbours' counts and shares take in part of that weight.", "The empty d shell of Sr is projected on for the shares, and not for the counts.", "The d shell of Sr is wide enough to take in part of the neighbours' states, so its weight at the Fermi level can be too high.", "These states are calculated without spin–orbit coupling, which would split In 5p."], "values": {"filled_shells": {"Cu 3d": {"electrons_per_atom": 9.7, "centre_eV": -3.11, "lower_mark_eV": -3.8, "upper_mark_eV": -2.3}, "In 5s": {"electrons_per_atom": 1.0, "centre_eV": -6.18, "lower_mark_eV": -8.9, "upper_mark_eV": -2.0}, "In 5p": {"electrons_per_atom": 2.3, "centre_eV": -3.35, "lower_mark_eV": -7.2, "upper_mark_eV": -0.6}, "Ga 4s": {"electrons_per_atom": 1.3, "centre_eV": -6.12, "lower_mark_eV": -8.7, "upper_mark_eV": -1.8}, "Ga 4p": {"electrons_per_atom": 2.6, "centre_eV": -2.41, "lower_mark_eV": -6.2, "upper_mark_eV": -0.4}}, "states_at_the_fermi_level_per_eV_per_atom": 0.4, "mean_states_per_eV_per_atom_in_ranges_from_the_fermi_level": {"−1.5 to 0 eV": 0.47, "−0.3 to 0 eV": 0.44, "0 to 0.3 eV": 0.39, "0 to 1.5 eV": 0.33}, "shares_at_the_fermi_level_percent": {"Ga 4p": 49, "Sr 4d": 23, "Cu 3d": 9, "In 5p": 7, "Ga 4s": 5, "the rest": 7}, "states_at_the_fermi_level_per_eV_per_atom_of_its_element": {"Sr 4d": 0.46, "Cu 3d": 0.12, "In 5s": 0.018, "In 5p": 0.26, "Ga 4s": 0.047, "Ga 4p": 0.49}}, "structure": {"cell": {"a": 4.305, "c": 10.743}, "sites": [["Sr", "2g", 0, 0.5, 0.2598], ["Cu", "1a", 0, 0, 0], ["Cu", "2g", 0, 0.5, 0.6201], ["In", "1b", 0.5, 0.5, 0], ["Ga", "1c", 0.5, 0.5, 0.5], ["Ga", "1d", 0, 0, 0.5], ["Ga", "2g", 0, 0.5, 0.8508]], "relaxed_in": "r²SCAN", "starting_structure": "a calculated one from the Alexandria database"}, "ground_state": {"method": "r²SCAN", "program": "our DFT code", "energy_above_hull_meV_per_atom": 65, "magnetic_order": "none"}, "notes_on_the_results": {"notes": ["Within 1.5 eV of the Fermi level the density of states, per eV and atom and averaged over about 0.1 eV, is highest (0.60) at −0.70 eV. Within 1.5 eV of the Fermi level it is lowest (0.27) at +1.30 eV."]}, "run_times": {"this_property": ["Our DFT code, r²SCAN single point with density of states, 2 runs (10 atoms, 256 k-points, 1,350-point k-mesh for the density of states): 36 s each on 16 vCPUs (AMD EPYC).", "Of these, the runs added for the analysis of the shells (methods run: r²SCAN) used 9.6 vCPU-minutes.", "Of these, the runs added for the analysis of the Fermi level (methods run: r²SCAN) used 9.6 vCPU-minutes.", "A calculation may also rest on runs that weren't added for it."]}}